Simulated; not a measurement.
{"formula": "Mg15Ga", "space_group": "P-6m2", "property": "plasma frequency and Fermi velocity", "method": {"name": "r²SCAN", "program": "The DFT code and BoltzTraP2 26.3.1", "known_error": "In our tests on 28 metals, its plasma frequencies missed the measured ones by 13% in the median and were mostly too high, most of all in the magnets Fe and FeSn, at 1.7 and 2.6 times the measured."}, "notes": ["BoltzTraP2 interpolated the bands from 2366 irreducible k-points. The sums over the Fermi surface are at 300 K, without spin–orbit coupling. The plasma frequency is Drude's, unscreened. All electrons are taken to have one mean free path λ, which isn't calculated. Correlations that make electrons heavier are left out."], "structure": {"cell": {"a": 6.313, "c": 10.197}, "sites": [["Mg", "1a", 0, 0, 0], ["Mg", "2h", "1/3", "2/3", 0.2481], ["Mg", "3j", 0.5011, 0.4989, 0], ["Mg", "3k", 0.4984, 0.5016, 0.5], ["Mg", "6n", 0.8348, 0.1652, 0.2552], ["Ga", "1b", 0, 0, 0.5]], "relaxed_in": "r²SCAN", "starting_structure": "a calculated one from the Materials Project"}, "values": {"plasma_frequency_eV": 5.7, "rms_fermi_velocity_1e5_m_per_s": 8.72, "resistivity_times_mean_free_path_1e-16_ohm_m2": 14.0, "lowest_plasma_frequency_eV": 5.69, "highest_plasma_frequency_eV": 5.7, "resistivity_times_mean_free_path_along_best_axis_1e-16_ohm_m2": 13.9, "resistivity_times_mean_free_path_along_worst_axis_1e-16_ohm_m2": 14.1}, "ground_state": {"method": "r²SCAN", "program": "dft", "energy_above_hull_meV_per_atom": 18, "magnetic_order": "none"}, "notes_on_the_results": {"notes": ["The plasma frequency is 5.69 eV in the ab plane and 5.70 along c, with a root mean square of 5.70. On their own k-mesh, these sums have 0.36 states per eV and atom at the Fermi level.", "The resistivity times λ is 13.9 × 10⁻¹⁶ Ω m² in the ab plane and 14.1 along c, with a harmonic mean of 14.0."]}, "run_times": {"this_property": ["r²SCAN single point with band energies, 12 runs (16 atoms, 196 k-points): from 12 s (bands at 64 k-points) to 85 s (bands at 1,183 k-points) on 16 vCPUs (AMD EPYC), summing to 8.9 min.", "BoltzTraP2, band interpolation and Boltzmann transport, 6 runs (16 atoms): from 6 s (10 bands, 30 irreducible k-points) to 59 s (11 bands, 2,366 irreducible k-points) on 4 vCPUs (AMD EPYC), summing to 1.9 min.", "Together these used 2.5 vCPU-hours."]}}